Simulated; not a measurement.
{"formula": "Hf2PdSb3", "space_group": "P-4m2", "property": "surface energy and work function", "of": {"face": "(0 0 1)", "terminations": ["Sb, with Hf at 1.00 Å beneath it as cut", "Sb, with Hf at 1.00 Å beneath it as cut"]}, "method": {"name": "r²SCAN on a slab", "program": "dft", "known_error": "In our r²SCAN tests, work functions were 0.2 eV too low on average and up to 0.7 (37 faces of 16 crystals), and five elements' mean surface energies within 21% of measurement; compounds' are untested."}, "notes": ["The surface stress is rough: in our test on one face of a metal, it went from 0.8 to 1.9 N/m with the mesh and the thickness.", "The cut breaks 12.9 Hf–Sb (3.07 Å) bonds per nm², for the two new faces together.", "The slab's two sides end in the same planes, but their atoms may lie differently, so its energy and stress are their means, and any pair of numbers has one for each.", "The slab is bare and stoichiometric. A learned potential (PET-OMat) chose its cut and starting positions, from which r²SCAN relaxed it. A reconstruction may have been missed, and no other thickness was tried.", "The values leave out spin–orbit coupling."], "structure": {"cell": {"a": 3.934, "c": 8.568}, "sites": [["Hf", "2g", 0, 0.5, 0.2622], ["Pd", "1a", 0, 0, 0], ["Sb", "1b", 0.5, 0.5, 0], ["Sb", "2g", 0, 0.5, 0.6209]], "relaxed_in": "r²SCAN", "starting_structure": "a calculated one from the Materials Project", "slab": {"atoms": 24, "thickness_A": 17.1, "surface_cell": {"a": 3.93, "b": 7.87, "gamma": 90.0}}}, "values": {"mean_surface_energy_J_per_m2": 0.74, "work_function_eV": [4.87, 4.8], "mean_tensile_surface_stress_averaged_over_directions_N_per_m": 1.3, "outer_atoms_move_out_from_slab_middle_A": [{"Sb": {"least": -0.42, "greatest": 0.27}}, {"Sb": {"least": -0.4, "greatest": 0.27}}]}, "ground_state": {"method": "r²SCAN", "program": "dft", "energy_above_hull_meV_per_atom": 91, "magnetic_order": "none"}, "notes_on_the_results": {"notes": ["Relaxing forms new Pd–Sb bonds of 2.88 Å, and doubles the face's cell."]}, "run_times": {"this_property": ["The learned potential PET-OMat, first guess at the structure, which DFT may not use (6 atoms): 11 s on 4 vCPUs (AMD EPYC).", "The learned potential PET-OMat, screening and relaxations of candidate slabs, 3 runs (at most 112 atoms): from 48 s (1 face) to 2.9 min (12 faces) on 16 vCPUs, summing to 4.5 min.", "r²SCAN relaxation in a fixed cell, 5 runs (cell with vacuum): from 71 s (24 atoms, 50 k-points, 6 steps) to 5.1 min (48 atoms, 20 k-points, 9 steps) on 16 vCPUs (AMD EPYC), summing to 13 min.", "r²SCAN single point, 6 runs: from 37 s (12 atoms, 952 k-points) to 2.8 min (48 atoms, 56 k-points, cell with vacuum) on 16 vCPUs (AMD EPYC), summing to 9.5 min.", "r²SCAN single point (6 atoms, 1,666 k-points): 65 s on 4 vCPUs (AMD EPYC).", "r²SCAN single point, 3 runs: from 79 s (6 atoms, 1,596 k-points) to 5.3 min (12 atoms, 784 k-points) on 4 vCPUs (AMD EPYC), summing to 8.0 min.", "Together these used 7.7 vCPU-hours.", "These runs were for 5 cuts of its faces together."]}}